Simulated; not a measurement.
{"material": "amorphous Zr₁O₁.₇₁N₀.₁₉ on 4H-SiC", "family": "amorphous insulators on GaN and silicon carbide", "design": {"channel": "4H-SiC", "host": "Zr", "guest": null, "share": 0.4, "nitrogen": 0.1}, "what": "one periodic stack of amorphous Zr₁O₁.₇₁N₀.₁₉ and 4H-SiC(0001), with two interfaces", "formula": "Zr33C120H24N8O66Si120", "method": "Quenched from the melt with the learned potential PET-MAD, and partly relaxed in r²SCAN with the channel's inner planes held. The barriers use this stack's line-up, HSE06 edges for the channel, and dielectric-dependent PBE0 edges for the vibrating glass. The channel is two mirrored halves, whose backs are capped with hydrogen and face each other across a gap.", "check_against_measurements": {"summary": "Barriers for holes were compared with 18 photoemission values from three groups, mostly of simple oxides on GaN. A change of insulator within one group's values was 0.63 eV off, against 1.03 eV for predicting no change, but among the metal oxides alone it was hardly better than predicting no change. Barriers for electrons failed the same check (1.6 eV off, no better than no change), and oxynitrides, the interface's own dipole and the other properties are unchecked.", "properties": {"barrier for holes": {"bar": "missed, with an error in a change of 0.63 eV, where 0.5 was allowed and predicting no change gives 1.03", "least_change_taken_as_resolved": "0.65 eV"}}, "failed": {"barrier for electrons": "an error in a change of 1.63 eV, against a bar of 0.50 and 1.60 for predicting no change"}}, "caveats": ["The hybrid's gaps of these glasses can miss those of real films by about 2 eV either way. Silica's is 9.9 eV against a measured 8.9 (Afanas'ev and Stesmans, 2000), and MgO's barriers on GaN are 2.3 eV for holes and 0.1 for electrons, against a measured 1.2 and 2.8 (Supardan and colleagues, 2019)."], "caution": "Some of these results are doubtful; see the notes after them.", "quench_ps": 13.8, "barriers_ev": {"electrons": -0.218, "holes": 1.819}, "r2scan_gap_at_one_k_point_ev": 2.392, "largest_force_left_ev_angstrom": 0.041, "structure_from_learned_potential": {"lattice_angstrom": [[9.228, 5.328, 0.0], [-9.228, 5.328, 0.0], [0.0, 0.0, 44.125]], "sites_fractional": [["Si", 0.0038, 0.4991, 0.6225], ["Si", 0.1667, 0.8276, 0.622], ["Si", 0.0022, 0.9955, 0.622], ["Si", 0.1667, 0.3296, 0.6219], ["Si", 0.3395, 0.6672, 0.6199], ["Si", 0.3338, 0.1646, 0.6216], ["Si", 0.5007, 0.4991, 0.6215], ["Si", 0.6656, 0.8336, 0.621], ["Si", 0.5022, 0.9995, 0.6205], ["Si", 0.6689, 0.3333, 0.6217], ["Si", 0.832, 0.6678, 0.6211], ["Si", 0.8348, 0.1651, 0.6205], ["C", 0.1688, 0.6638, 0.6073], ["C", 0.3325, 0.9969, 0.6078], ["C", 0.1665, 0.1636, 0.607], ["C", 0.3333, 0.4969, 0.6071], ["C", 0.5022, 0.834, 0.6057], ["C", 0.5015, 0.3318, 0.6077], ["C", 0.6663, 0.667, 0.6066], ["C", 0.8358, 0.9983, 0.6078], ["C", 0.6687, 0.1673, 0.6066], ["C", 0.8365, 0.5012, 0.6081], ["C", 0.0016, 0.8309, 0.6072], ["C", 0.0016, 0.3331, 0.6073], ["Si", 0.1666, 0.666, 0.5642], ["Si", 0.3327, 0.9993, 0.5644], ["Si", 0.1663, 0.166, 0.5643], ["Si", 0.3331, 0.4991, 0.5642], ["Si", 0.5005, 0.8334, 0.5636], ["Si", 0.5002, 0.333, 0.5644], ["Si", 0.6665, 0.6668, 0.5641], ["Si", 0.8339, 0.9996, 0.5643], ["Si", 0.667, 0.167, 0.564], ["Si", 0.834, 0.5002, 0.5646], ["Si", 0.0004, 0.8331, 0.5642], ["Si", 0.0004, 0.3337, 0.5643], ["C", 0.1667, 0.5, 0.5498], ["C", 0.3333, 0.8333, 0.5498], ["C", 0.1667, 1.0, 0.5498], ["C", 0.3333, 0.3333, 0.5498], ["C", 0.5, 0.6667, 0.5498], ["C", 0.5, 0.1667, 0.5498], ["C", 0.6667, 0.5, 0.5498], ["C", 0.8333, 0.8333, 0.5498], ["C", 0.6667, 1.0, 0.5498], ["C", 0.8333, 0.3333, 0.5498], ["C", 0.0, 0.6667, 0.5498], ["C", 0.0, 0.1667, 0.5498], ["Si", 0.1667, 0.5, 0.5069], ["Si", 0.3333, 0.8333, 0.5069], ["Si", 0.1667, 1.0, 0.5069], ["Si", 0.3333, 0.3333, 0.5069], ["Si", 0.5, 0.6667, 0.5069], ["Si", 0.5, 0.1667, 0.5069], ["Si", 0.6667, 0.5, 0.5069], ["Si", 0.8333, 0.8333, 0.5069], ["Si", 0.6667, 1.0, 0.5069], ["Si", 0.8333, 0.3333, 0.5069], ["Si", 0.0, 0.6667, 0.5069], ["Si", 0.0, 0.1667, 0.5069], ["C", 0.1667, 0.6667, 0.4926], ["C", 0.3333, 0.0, 0.4926], ["C", 0.1667, 0.1667, 0.4926], ["C", 0.3333, 0.5, 0.4926], ["C", 0.5, 0.8333, 0.4926], ["C", 0.5, 0.3333, 0.4926], ["C", 0.6667, 0.6667, 0.4926], ["C", 0.8333, 0.0, 0.4926], ["C", 0.6667, 0.1667, 0.4926], ["C", 0.8333, 0.5, 0.4926], ["C", 0.0, 0.8333, 0.4926], ["C", 0.0, 0.3333, 0.4926], ["Si", 0.1667, 0.6667, 0.4499], ["Si", 0.3333, 0.0, 0.4499], ["Si", 0.1667, 0.1667, 0.4499], ["Si", 0.3333, 0.5, 0.4499], ["Si", 0.5, 0.8333, 0.4499], ["Si", 0.5, 0.3333, 0.4499], ["Si", 0.6667, 0.6667, 0.4499], ["Si", 0.8333, 0.0, 0.4499], ["Si", 0.6667, 0.1667, 0.4499], ["Si", 0.8333, 0.5, 0.4499], ["Si", 0.0, 0.8333, 0.4499], ["Si", 0.0, 0.3333, 0.4499], ["C", 1.0, 0.5, 0.4357], ["C", 0.1667, 0.8333, 0.4357], ["C", 0.0, 0.0, 0.4357], ["C", 0.1667, 0.3333, 0.4357], ["C", 0.3333, 0.6667, 0.4357], ["C", 0.3333, 0.1667, 0.4357], ["C", 0.5, 0.5, 0.4357], ["C", 0.6667, 0.8333, 0.4357], ["C", 0.5, 1.0, 0.4357], ["C", 0.6667, 0.3333, 0.4357], ["C", 0.8333, 0.6667, 0.4357], ["C", 0.8333, 0.1667, 0.4357], ["Si", 1.0, 0.5, 0.3928], ["Si", 0.1667, 0.8333, 0.3928], ["Si", 0.0, 0.0, 0.3928], ["Si", 0.1667, 0.3333, 0.3928], ["Si", 0.3333, 0.6667, 0.3928], ["Si", 0.3333, 0.1667, 0.3928], ["Si", 0.5, 0.5, 0.3928], ["Si", 0.6667, 0.8333, 0.3928], ["Si", 0.5, 1.0, 0.3928], ["Si", 0.6667, 0.3333, 0.3928], ["Si", 0.8333, 0.6667, 0.3928], ["Si", 0.8333, 0.1667, 0.3928], ["C", 0.1667, 0.6667, 0.3785], ["C", 0.3333, 0.0, 0.3785], ["C", 0.1667, 0.1667, 0.3785], ["C", 0.3333, 0.5, 0.3785], ["C", 0.5, 0.8333, 0.3785], ["C", 0.5, 0.3333, 0.3785], ["C", 0.6667, 0.6667, 0.3785], ["C", 0.8333, 0.0, 0.3785], ["C", 0.6667, 0.1667, 0.3785], ["C", 0.8333, 0.5, 0.3785], ["C", 0.0, 0.8333, 0.3785], ["C", 0.0, 0.3333, 0.3785], ["H", 0.1667, 0.6667, 0.3543], ["H", 0.3333, 0.0, 0.3543], ["H", 0.1667, 0.1667, 0.3543], ["H", 0.3333, 0.5, 0.3543], ["H", 0.5, 0.8333, 0.3543], ["H", 0.5, 0.3333, 0.3543], ["H", 0.6667, 0.6667, 0.3543], ["H", 0.8333, 0.0, 0.3543], ["H", 0.6667, 0.1667, 0.3543], ["H", 0.8333, 0.5, 0.3543], ["H", 0.0, 0.8333, 0.3543], ["H", 0.0, 0.3333, 0.3543], ["Si", 0.0043, 0.5005, 0.9992], ["Si", 0.1636, 0.8338, 0.9981], ["Si", 0.0009, 0.0028, 0.9986], ["Si", 0.1702, 0.3349, 0.0001], ["Si", 0.3364, 0.6745, 0.9984], ["Si", 0.3338, 0.1665, 0.0004], ["Si", 0.4952, 0.4951, 0.0011], ["Si", 0.6644, 0.8349, 1.0], ["Si", 0.5052, 0.0119, 0.9985], ["Si", 0.6704, 0.341, 0.0016], ["Si", 0.8308, 0.6701, 0.9985], ["Si", 0.834, 0.1718, 0.9988], ["C", 0.1675, 0.6688, 0.0134], ["C", 0.3329, 0.9998, 0.0131], ["C", 0.1674, 0.1678, 0.014], ["C", 0.3334, 0.504, 0.0137], ["C", 0.5018, 0.8405, 0.0136], ["C", 0.4996, 0.3331, 0.0151], ["C", 0.663, 0.6661, 0.0137], ["C", 0.8331, 0.0028, 0.0125], ["C", 0.6705, 0.173, 0.0145], ["C", 0.8391, 0.5068, 0.0134], ["C", 0.9984, 0.8355, 0.0136], ["C", 0.0021, 0.3341, 0.0138], ["Si", 0.1667, 0.6671, 0.0564], ["Si", 0.3331, 0.9994, 0.0564], ["Si", 0.1665, 0.1664, 0.0569], ["Si", 0.3332, 0.5011, 0.0568], ["Si", 0.5001, 0.8347, 0.0566], ["Si", 0.4997, 0.333, 0.0575], ["Si", 0.6661, 0.6667, 0.0569], ["Si", 0.8332, 0.0005, 0.0564], ["Si", 0.6673, 0.1673, 0.057], ["Si", 0.8353, 0.5019, 0.0567], ["Si", 0.9998, 0.8336, 0.0565], ["Si", 0.0002, 0.3334, 0.0568], ["C", 0.1667, 0.5, 0.0712], ["C", 0.3333, 0.8333, 0.0712], ["C", 0.1667, 1.0, 0.0712], ["C", 0.3333, 0.3333, 0.0712], ["C", 0.5, 0.6667, 0.0712], ["C", 0.5, 0.1667, 0.0712], ["C", 0.6667, 0.5, 0.0712], ["C", 0.8333, 0.8333, 0.0712], ["C", 0.6667, 1.0, 0.0712], ["C", 0.8333, 0.3333, 0.0712], ["C", 0.0, 0.6667, 0.0712], ["C", 0.0, 0.1667, 0.0712], ["Si", 0.1667, 0.5, 0.1141], ["Si", 0.3333, 0.8333, 0.1141], ["Si", 0.1667, 1.0, 0.1141], ["Si", 0.3333, 0.3333, 0.1141], ["Si", 0.5, 0.6667, 0.1141], ["Si", 0.5, 0.1667, 0.1141], ["Si", 0.6667, 0.5, 0.1141], ["Si", 0.8333, 0.8333, 0.1141], ["Si", 0.6667, 1.0, 0.1141], ["Si", 0.8333, 0.3333, 0.1141], ["Si", 0.0, 0.6667, 0.1141], ["Si", 0.0, 0.1667, 0.1141], ["C", 0.1667, 0.6667, 0.1284], ["C", 0.3333, 0.0, 0.1284], ["C", 0.1667, 0.1667, 0.1284], ["C", 0.3333, 0.5, 0.1284], ["C", 0.5, 0.8333, 0.1284], ["C", 0.5, 0.3333, 0.1284], ["C", 0.6667, 0.6667, 0.1284], ["C", 0.8333, 0.0, 0.1284], ["C", 0.6667, 0.1667, 0.1284], ["C", 0.8333, 0.5, 0.1284], ["C", 0.0, 0.8333, 0.1284], ["C", 0.0, 0.3333, 0.1284], ["Si", 0.1667, 0.6667, 0.1712], ["Si", 0.3333, 0.0, 0.1712], ["Si", 0.1667, 0.1667, 0.1712], ["Si", 0.3333, 0.5, 0.1712], ["Si", 0.5, 0.8333, 0.1712], ["Si", 0.5, 0.3333, 0.1712], ["Si", 0.6667, 0.6667, 0.1712], ["Si", 0.8333, 0.0, 0.1712], ["Si", 0.6667, 0.1667, 0.1712], ["Si", 0.8333, 0.5, 0.1712], ["Si", 0.0, 0.8333, 0.1712], ["Si", 0.0, 0.3333, 0.1712], ["C", 1.0, 0.5, 0.1853], ["C", 0.1667, 0.8333, 0.1853], ["C", 0.0, 0.0, 0.1853], ["C", 0.1667, 0.3333, 0.1853], ["C", 0.3333, 0.6667, 0.1853], ["C", 0.3333, 0.1667, 0.1853], ["C", 0.5, 0.5, 0.1853], ["C", 0.6667, 0.8333, 0.1853], ["C", 0.5, 1.0, 0.1853], ["C", 0.6667, 0.3333, 0.1853], ["C", 0.8333, 0.6667, 0.1853], ["C", 0.8333, 0.1667, 0.1853], ["Si", 1.0, 0.5, 0.2282], ["Si", 0.1667, 0.8333, 0.2282], ["Si", 0.0, 0.0, 0.2282], ["Si", 0.1667, 0.3333, 0.2282], ["Si", 0.3333, 0.6667, 0.2282], ["Si", 0.3333, 0.1667, 0.2282], ["Si", 0.5, 0.5, 0.2282], ["Si", 0.6667, 0.8333, 0.2282], ["Si", 0.5, 1.0, 0.2282], ["Si", 0.6667, 0.3333, 0.2282], ["Si", 0.8333, 0.6667, 0.2282], ["Si", 0.8333, 0.1667, 0.2282], ["C", 0.1667, 0.6667, 0.2425], ["C", 0.3333, 0.0, 0.2425], ["C", 0.1667, 0.1667, 0.2425], ["C", 0.3333, 0.5, 0.2425], ["C", 0.5, 0.8333, 0.2425], ["C", 0.5, 0.3333, 0.2425], ["C", 0.6667, 0.6667, 0.2425], ["C", 0.8333, 0.0, 0.2425], ["C", 0.6667, 0.1667, 0.2425], ["C", 0.8333, 0.5, 0.2425], ["C", 0.0, 0.8333, 0.2425], ["C", 0.0, 0.3333, 0.2425], ["H", 0.1667, 0.6667, 0.2668], ["H", 0.3333, 0.0, 0.2668], ["H", 0.1667, 0.1667, 0.2668], ["H", 0.3333, 0.5, 0.2668], ["H", 0.5, 0.8333, 0.2668], ["H", 0.5, 0.3333, 0.2668], ["H", 0.6667, 0.6667, 0.2668], ["H", 0.8333, 0.0, 0.2668], ["H", 0.6667, 0.1667, 0.2668], ["H", 0.8333, 0.5, 0.2668], ["H", 0.0, 0.8333, 0.2668], ["H", 0.0, 0.3333, 0.2668], ["O", 0.0084, 0.4925, 0.6611], ["Zr", 0.3659, 0.2103, 0.8083], ["Zr", 0.9633, 0.7105, 0.8625], ["O", 0.6774, 0.3579, 0.9649], ["Zr", 0.3514, 0.9859, 0.8792], ["O", 0.6576, 0.8346, 0.6585], ["O", 0.9804, 0.2188, 0.85], ["O", 0.4722, 0.397, 0.8332], ["N", 0.3811, 0.903, 0.7855], ["Zr", 0.0184, 0.3197, 0.9328], ["N", 0.1273, 0.9753, 0.718], ["O", 0.8706, 0.8429, 0.8378], ["O", 0.8169, 0.706, 0.7161], ["O", 0.3827, 0.7332, 0.8398], ["Zr", 0.8075, 0.939, 0.8039], ["Zr", 0.332, 0.2861, 0.9292], ["O", 0.564, 0.239, 0.7905], ["Zr", 0.2522, 0.8936, 0.7479], ["O", 0.0113, 0.6812, 0.904], ["O", 0.351, 0.6751, 0.6569], ["N", 0.2259, 0.538, 0.7251], ["Zr", 0.1092, 0.3276, 0.8136], ["O", 0.7366, 0.6554, 0.8973], ["Zr", 0.3467, 0.4497, 0.7438], ["O", 0.3684, 0.8576, 0.7121], ["O", 0.8357, 0.1689, 0.6578], ["O", 0.6497, 0.8239, 0.9619], ["O", 0.1366, 0.243, 0.9088], ["O", 0.5405, 0.3168, 0.9079], ["Zr", 0.3525, 0.6189, 0.8817], ["O", 0.1772, 0.3309, 0.9624], ["Zr", 0.808, 0.4387, 0.8111], ["O", 0.6286, 0.7572, 0.7928], ["O", 0.2467, 0.0542, 0.7748], ["O", 0.2405, 0.2986, 0.7823], ["O", 0.18, 0.1577, 0.8341], ["Zr", 0.4464, 0.5842, 0.8158], ["O", 0.7023, 0.0424, 0.7789], ["O", 0.9697, 0.1386, 0.787], ["O", 0.234, 0.5499, 0.791], ["O", 0.6904, 0.9654, 0.842], ["Zr", 0.2318, 0.7432, 0.8137], ["Zr", 0.8238, 0.3122, 0.6838], ["N", 0.3303, 0.797, 0.9013], ["Zr", 0.4958, 0.8667, 0.9356], ["O", 0.0028, 0.0014, 0.9613], ["Zr", 0.9852, 0.8334, 0.9363], ["Zr", 0.076, 0.1063, 0.8741], ["O", 0.0196, 0.4874, 0.9611], ["O", 0.9025, 0.3859, 0.7268], ["O", 0.5406, 0.5311, 0.7231], ["O", 0.5717, 0.0681, 0.8944], ["Zr", 0.1638, 0.6691, 0.9328], ["O", 0.5097, 0.51, 0.658], ["Zr", 0.7042, 0.664, 0.758], ["Zr", 0.5787, 0.4661, 0.8732], ["N", 0.8109, 0.6775, 0.9594], ["Zr", 0.2179, 0.6587, 0.6897], ["O", 0.561, 0.6469, 0.8552], ["Zr", 0.0731, 0.5379, 0.7529], ["Zr", 0.5737, 0.9344, 0.6937], ["O", 0.9808, 0.1535, 0.7259], ["Zr", 0.0035, 0.8044, 0.6913], ["Zr", 0.0873, 0.0805, 0.7547], ["O", 0.5714, 0.7694, 0.9054], ["O", 0.9776, 0.8948, 0.8892], ["O", 0.2644, 0.1014, 0.8966], ["O", 0.1523, 0.8015, 0.6593], ["N", 0.5281, 0.044, 0.9597], ["O", 0.7816, 0.5519, 0.7784], ["O", 0.4953, 0.5084, 0.7781], ["N", 0.1438, 0.8225, 0.9593], ["O", 0.0079, 0.5882, 0.8284], ["Zr", 0.7443, 0.8372, 0.8744], ["O", 0.2664, 0.26, 0.7245], ["O", 0.3246, 0.1637, 0.6586], ["O", 0.8261, 0.6819, 0.6583], ["O", 0.432, 0.4866, 0.9043], ["O", 0.159, 0.5, 0.9061], ["O", 0.8912, 0.88, 0.7679], ["O", 0.4819, 0.4744, 0.9631], ["O", 0.6185, 0.8008, 0.7159], ["Zr", 0.6465, 0.6643, 0.6868], ["N", 0.3428, 0.6953, 0.9596], ["O", 0.1098, 0.7223, 0.7736], ["O", 0.0788, 0.6896, 0.7172], ["O", 0.7008, 0.1287, 0.7136], ["O", 0.8509, 0.0379, 0.8931], ["O", 0.5125, 0.9993, 0.6568], ["O", 0.2628, 0.4598, 0.8452], ["O", 0.336, 0.1737, 0.9633], ["O", 0.7372, 0.2454, 0.8336], ["O", 0.1793, 0.8434, 0.8502], ["Zr", 0.777, 0.1574, 0.8697], ["O", 0.1611, 0.3126, 0.6588], ["Zr", 0.8502, 0.1906, 0.7506], ["Zr", 0.1759, 0.1638, 0.6848], ["Zr", 0.6239, 0.6433, 0.9377], ["O", 0.0125, 0.9848, 0.6598], ["O", 0.4239, 0.0915, 0.8392], ["O", 0.9451, 0.3686, 0.7849], ["O", 0.8412, 0.2976, 0.9064], ["Zr", 0.5594, 0.0606, 0.8067], ["Zr", 0.6505, 0.2244, 0.9326], ["O", 0.8406, 0.1903, 0.9612], ["O", 0.6864, 0.3391, 0.6591], ["O", 0.7651, 0.5208, 0.8501]]}, "structure_after_r2scan": {"lattice_angstrom": [[9.228, 5.328, 0.0], [-9.228, 5.328, 0.0], [0.0, 0.0, 44.125]], "sites_fractional": [["Si", 0.0021, 0.4973, 0.6223], ["Si", 0.1652, 0.8263, 0.622], ["Si", 0.001, 0.9945, 0.6218], ["Si", 0.1659, 0.3286, 0.6219], ["Si", 0.3383, 0.6664, 0.6203], ["Si", 0.3336, 0.1636, 0.6215], ["Si", 0.4994, 0.4974, 0.6212], ["Si", 0.6644, 0.8322, 0.6211], ["Si", 0.5014, 0.9986, 0.6207], ["Si", 0.6679, 0.3317, 0.6215], ["Si", 0.8304, 0.6661, 0.6209], ["Si", 0.834, 0.1641, 0.6205], ["C", 0.1678, 0.6628, 0.6074], ["C", 0.3318, 0.9959, 0.6079], ["C", 0.1661, 0.1628, 0.6071], ["C", 0.3324, 0.4964, 0.6073], ["C", 0.501, 0.8329, 0.606], ["C", 0.5007, 0.3307, 0.6076], ["C", 0.6651, 0.6657, 0.6066], ["C", 0.8347, 0.9972, 0.6079], ["C", 0.6678, 0.166, 0.6066], ["C", 0.8352, 0.5, 0.6081], ["C", 0.0004, 0.8297, 0.6072], ["C", 0.0008, 0.3317, 0.6073], ["Si", 0.1665, 0.6657, 0.5643], ["Si", 0.3326, 0.999, 0.5645], ["Si", 0.1663, 0.1658, 0.5643], ["Si", 0.3329, 0.4991, 0.5643], ["Si", 0.5003, 0.8332, 0.5637], ["Si", 0.5001, 0.3327, 0.5644], ["Si", 0.6662, 0.6667, 0.564], ["Si", 0.8337, 0.9993, 0.5644], ["Si", 0.6668, 0.1667, 0.564], ["Si", 0.8339, 0.5, 0.5645], ["Si", 0.0003, 0.8329, 0.5642], ["Si", 0.0004, 0.3334, 0.5643], ["C", 0.1667, 0.5, 0.5498], ["C", 0.3333, 0.8333, 0.5498], ["C", 0.1667, 1.0, 0.5498], ["C", 0.3333, 0.3333, 0.5498], ["C", 0.5, 0.6667, 0.5498], ["C", 0.5, 0.1667, 0.5498], ["C", 0.6667, 0.5, 0.5498], ["C", 0.8333, 0.8333, 0.5498], ["C", 0.6667, 1.0, 0.5498], ["C", 0.8333, 0.3333, 0.5498], ["C", 0.0, 0.6667, 0.5498], ["C", 0.0, 0.1667, 0.5498], ["Si", 0.1667, 0.5, 0.5069], ["Si", 0.3333, 0.8333, 0.5069], ["Si", 0.1667, 1.0, 0.5069], ["Si", 0.3333, 0.3333, 0.5069], ["Si", 0.5, 0.6667, 0.5069], ["Si", 0.5, 0.1667, 0.5069], ["Si", 0.6667, 0.5, 0.5069], ["Si", 0.8333, 0.8333, 0.5069], ["Si", 0.6667, 1.0, 0.5069], ["Si", 0.8333, 0.3333, 0.5069], ["Si", 0.0, 0.6667, 0.5069], ["Si", 0.0, 0.1667, 0.5069], ["C", 0.1667, 0.6667, 0.4926], ["C", 0.3333, 0.0, 0.4926], ["C", 0.1667, 0.1667, 0.4926], ["C", 0.3333, 0.5, 0.4926], ["C", 0.5, 0.8333, 0.4926], ["C", 0.5, 0.3333, 0.4926], ["C", 0.6667, 0.6667, 0.4926], ["C", 0.8333, 0.0, 0.4926], ["C", 0.6667, 0.1667, 0.4926], ["C", 0.8333, 0.5, 0.4926], ["C", 0.0, 0.8333, 0.4926], ["C", 0.0, 0.3333, 0.4926], ["Si", 0.1667, 0.6667, 0.4499], ["Si", 0.3333, 0.0, 0.4499], ["Si", 0.1667, 0.1667, 0.4499], ["Si", 0.3333, 0.5, 0.4499], ["Si", 0.5, 0.8333, 0.4499], ["Si", 0.5, 0.3333, 0.4499], ["Si", 0.6667, 0.6667, 0.4499], ["Si", 0.8333, 0.0, 0.4499], ["Si", 0.6667, 0.1667, 0.4499], ["Si", 0.8333, 0.5, 0.4499], ["Si", 0.0, 0.8333, 0.4499], ["Si", 0.0, 0.3333, 0.4499], ["C", 1.0, 0.5, 0.4357], ["C", 0.1667, 0.8333, 0.4357], ["C", 0.0, 0.0, 0.4357], ["C", 0.1667, 0.3333, 0.4357], ["C", 0.3333, 0.6667, 0.4357], ["C", 0.3333, 0.1667, 0.4357], ["C", 0.5, 0.5, 0.4357], ["C", 0.6667, 0.8333, 0.4357], ["C", 0.5, 1.0, 0.4357], ["C", 0.6667, 0.3333, 0.4357], ["C", 0.8333, 0.6667, 0.4357], ["C", 0.8333, 0.1667, 0.4357], ["Si", 1.0, 0.5, 0.3928], ["Si", 0.1667, 0.8333, 0.3928], ["Si", 0.0, 0.0, 0.3928], ["Si", 0.1667, 0.3333, 0.3928], ["Si", 0.3333, 0.6667, 0.3928], ["Si", 0.3333, 0.1667, 0.3928], ["Si", 0.5, 0.5, 0.3928], ["Si", 0.6667, 0.8333, 0.3928], ["Si", 0.5, 1.0, 0.3928], ["Si", 0.6667, 0.3333, 0.3928], ["Si", 0.8333, 0.6667, 0.3928], ["Si", 0.8333, 0.1667, 0.3928], ["C", 0.1667, 0.6667, 0.3785], ["C", 0.3333, 0.0, 0.3785], ["C", 0.1667, 0.1667, 0.3785], ["C", 0.3333, 0.5, 0.3785], ["C", 0.5, 0.8333, 0.3785], ["C", 0.5, 0.3333, 0.3785], ["C", 0.6667, 0.6667, 0.3785], ["C", 0.8333, 0.0, 0.3785], ["C", 0.6667, 0.1667, 0.3785], ["C", 0.8333, 0.5, 0.3785], ["C", 0.0, 0.8333, 0.3785], ["C", 0.0, 0.3333, 0.3785], ["H", 0.1667, 0.6667, 0.3543], ["H", 0.3333, 0.0, 0.3543], ["H", 0.1667, 0.1667, 0.3543], ["H", 0.3333, 0.5, 0.3543], ["H", 0.5, 0.8333, 0.3543], ["H", 0.5, 0.3333, 0.3543], ["H", 0.6667, 0.6667, 0.3543], ["H", 0.8333, 0.0, 0.3543], ["H", 0.6667, 0.1667, 0.3543], ["H", 0.8333, 0.5, 0.3543], ["H", 0.0, 0.8333, 0.3543], ["H", 0.0, 0.3333, 0.3543], ["Si", 0.0022, 0.4991, 0.9995], ["Si", 0.162, 0.8333, 0.9984], ["Si", 0.9999, 0.0027, 0.9991], ["Si", 0.1687, 0.3343, 0.0002], ["Si", 0.3341, 0.6736, 0.9985], ["Si", 0.3328, 0.1667, 0.0004], ["Si", 0.4939, 0.4947, 0.0013], ["Si", 0.6627, 0.8336, 0.0001], ["Si", 0.5039, 0.0112, 0.9988], ["Si", 0.669, 0.34, 0.0015], ["Si", 0.8293, 0.6699, 0.9985], ["Si", 0.8328, 0.1705, 0.9993], ["C", 0.1656, 0.668, 0.0135], ["C", 0.3318, 0.9998, 0.0131], ["C", 0.1667, 0.1677, 0.0142], ["C", 0.3322, 0.5034, 0.0137], ["C", 0.5005, 0.8397, 0.0137], ["C", 0.4989, 0.3328, 0.0151], ["C", 0.6617, 0.6654, 0.0139], ["C", 0.8316, 0.0015, 0.0128], ["C", 0.6693, 0.1726, 0.0146], ["C", 0.8375, 0.506, 0.0134], ["C", 0.9972, 0.8352, 0.0138], ["C", 0.0011, 0.3334, 0.014], ["Si", 0.1664, 0.6669, 0.0565], ["Si", 0.3328, 0.9994, 0.0565], ["Si", 0.1664, 0.1664, 0.0569], ["Si", 0.3329, 0.5009, 0.0568], ["Si", 0.4999, 0.8346, 0.0566], ["Si", 0.4995, 0.3329, 0.0575], ["Si", 0.6657, 0.6663, 0.0569], ["Si", 0.8329, 0.0002, 0.0565], ["Si", 0.6671, 0.1673, 0.0571], ["Si", 0.8349, 0.5018, 0.0567], ["Si", 0.9994, 0.8333, 0.0566], ["Si", 0.0001, 0.3332, 0.0569], ["C", 0.1667, 0.5, 0.0712], ["C", 0.3333, 0.8333, 0.0712], ["C", 0.1667, 1.0, 0.0712], ["C", 0.3333, 0.3333, 0.0712], ["C", 0.5, 0.6667, 0.0712], ["C", 0.5, 0.1667, 0.0712], ["C", 0.6667, 0.5, 0.0712], ["C", 0.8333, 0.8333, 0.0712], ["C", 0.6667, 1.0, 0.0712], ["C", 0.8333, 0.3333, 0.0712], ["C", 0.0, 0.6667, 0.0712], ["C", 0.0, 0.1667, 0.0712], ["Si", 0.1667, 0.5, 0.1141], ["Si", 0.3333, 0.8333, 0.1141], ["Si", 0.1667, 1.0, 0.1141], ["Si", 0.3333, 0.3333, 0.1141], ["Si", 0.5, 0.6667, 0.1141], ["Si", 0.5, 0.1667, 0.1141], ["Si", 0.6667, 0.5, 0.1141], ["Si", 0.8333, 0.8333, 0.1141], ["Si", 0.6667, 1.0, 0.1141], ["Si", 0.8333, 0.3333, 0.1141], ["Si", 0.0, 0.6667, 0.1141], ["Si", 0.0, 0.1667, 0.1141], ["C", 0.1667, 0.6667, 0.1284], ["C", 0.3333, 0.0, 0.1284], ["C", 0.1667, 0.1667, 0.1284], ["C", 0.3333, 0.5, 0.1284], ["C", 0.5, 0.8333, 0.1284], ["C", 0.5, 0.3333, 0.1284], ["C", 0.6667, 0.6667, 0.1284], ["C", 0.8333, 0.0, 0.1284], ["C", 0.6667, 0.1667, 0.1284], ["C", 0.8333, 0.5, 0.1284], ["C", 0.0, 0.8333, 0.1284], ["C", 0.0, 0.3333, 0.1284], ["Si", 0.1667, 0.6667, 0.1712], ["Si", 0.3333, 0.0, 0.1712], ["Si", 0.1667, 0.1667, 0.1712], ["Si", 0.3333, 0.5, 0.1712], ["Si", 0.5, 0.8333, 0.1712], ["Si", 0.5, 0.3333, 0.1712], ["Si", 0.6667, 0.6667, 0.1712], ["Si", 0.8333, 0.0, 0.1712], ["Si", 0.6667, 0.1667, 0.1712], ["Si", 0.8333, 0.5, 0.1712], ["Si", 0.0, 0.8333, 0.1712], ["Si", 0.0, 0.3333, 0.1712], ["C", 1.0, 0.5, 0.1853], ["C", 0.1667, 0.8333, 0.1853], ["C", 0.0, 0.0, 0.1853], ["C", 0.1667, 0.3333, 0.1853], ["C", 0.3333, 0.6667, 0.1853], ["C", 0.3333, 0.1667, 0.1853], ["C", 0.5, 0.5, 0.1853], ["C", 0.6667, 0.8333, 0.1853], ["C", 0.5, 1.0, 0.1853], ["C", 0.6667, 0.3333, 0.1853], ["C", 0.8333, 0.6667, 0.1853], ["C", 0.8333, 0.1667, 0.1853], ["Si", 1.0, 0.5, 0.2282], ["Si", 0.1667, 0.8333, 0.2282], ["Si", 0.0, 0.0, 0.2282], ["Si", 0.1667, 0.3333, 0.2282], ["Si", 0.3333, 0.6667, 0.2282], ["Si", 0.3333, 0.1667, 0.2282], ["Si", 0.5, 0.5, 0.2282], ["Si", 0.6667, 0.8333, 0.2282], ["Si", 0.5, 1.0, 0.2282], ["Si", 0.6667, 0.3333, 0.2282], ["Si", 0.8333, 0.6667, 0.2282], ["Si", 0.8333, 0.1667, 0.2282], ["C", 0.1667, 0.6667, 0.2425], ["C", 0.3333, 0.0, 0.2425], ["C", 0.1667, 0.1667, 0.2425], ["C", 0.3333, 0.5, 0.2425], ["C", 0.5, 0.8333, 0.2425], ["C", 0.5, 0.3333, 0.2425], ["C", 0.6667, 0.6667, 0.2425], ["C", 0.8333, 0.0, 0.2425], ["C", 0.6667, 0.1667, 0.2425], ["C", 0.8333, 0.5, 0.2425], ["C", 0.0, 0.8333, 0.2425], ["C", 0.0, 0.3333, 0.2425], ["H", 0.1667, 0.6667, 0.2668], ["H", 0.3333, 0.0, 0.2668], ["H", 0.1667, 0.1667, 0.2668], ["H", 0.3333, 0.5, 0.2668], ["H", 0.5, 0.8333, 0.2668], ["H", 0.5, 0.3333, 0.2668], ["H", 0.6667, 0.6667, 0.2668], ["H", 0.8333, 0.0, 0.2668], ["H", 0.6667, 0.1667, 0.2668], ["H", 0.8333, 0.5, 0.2668], ["H", 0.0, 0.8333, 0.2668], ["H", 0.0, 0.3333, 0.2668], ["O", 0.0052, 0.4899, 0.661], ["Zr", 0.3549, 0.205, 0.8085], ["Zr", 0.9516, 0.7071, 0.8631], ["O", 0.6755, 0.3565, 0.9648], ["Zr", 0.3415, 0.9815, 0.8796], ["O", 0.6547, 0.8312, 0.6588], ["O", 0.9719, 0.2155, 0.8501], ["O", 0.4643, 0.3976, 0.8315], ["N", 0.3694, 0.9011, 0.7862], ["Zr", 0.0113, 0.3154, 0.9333], ["N", 0.1187, 0.971, 0.7181], ["O", 0.863, 0.8427, 0.8383], ["O", 0.8106, 0.7041, 0.7159], ["O", 0.3698, 0.7298, 0.84], ["Zr", 0.8001, 0.9375, 0.8041], ["Zr", 0.3219, 0.2833, 0.9295], ["O", 0.5559, 0.2347, 0.7908], ["Zr", 0.246, 0.8918, 0.7477], ["O", 0.005, 0.6797, 0.9044], ["O", 0.3487, 0.6749, 0.6576], ["N", 0.2138, 0.5317, 0.7251], ["Zr", 0.0994, 0.3262, 0.8134], ["O", 0.727, 0.65, 0.8964], ["Zr", 0.3395, 0.4457, 0.7425], ["O", 0.361, 0.8529, 0.7122], ["O", 0.8364, 0.1685, 0.6578], ["O", 0.6441, 0.8191, 0.9622], ["O", 0.1254, 0.2365, 0.909], ["O", 0.5311, 0.3163, 0.908], ["Zr", 0.343, 0.6144, 0.8815], ["O", 0.1737, 0.3291, 0.9625], ["Zr", 0.7946, 0.4356, 0.8108], ["O", 0.6215, 0.7555, 0.7938], ["O", 0.2387, 0.0543, 0.7743], ["O", 0.2339, 0.3002, 0.7825], ["O", 0.1735, 0.1533, 0.8345], ["Zr", 0.435, 0.5829, 0.8152], ["O", 0.692, 0.0383, 0.7793], ["O", 0.9613, 0.1363, 0.7872], ["O", 0.2187, 0.5474, 0.792], ["O", 0.6805, 0.9625, 0.8423], ["Zr", 0.2174, 0.7385, 0.814], ["Zr", 0.8188, 0.3074, 0.6837], ["N", 0.3236, 0.7933, 0.9018], ["Zr", 0.4899, 0.8632, 0.936], ["O", 0.0023, 0.0021, 0.9619], ["Zr", 0.9855, 0.8367, 0.9367], ["Zr", 0.0652, 0.1009, 0.8741], ["O", 0.016, 0.4848, 0.9617], ["O", 0.8904, 0.3822, 0.7271], ["O", 0.5332, 0.5232, 0.722], ["O", 0.5629, 0.067, 0.8941], ["Zr", 0.1566, 0.6655, 0.9331], ["O", 0.5047, 0.5046, 0.6578], ["Zr", 0.6944, 0.6639, 0.7574], ["Zr", 0.5664, 0.4624, 0.8725], ["N", 0.8098, 0.6804, 0.9594], ["Zr", 0.2073, 0.6519, 0.689], ["O", 0.547, 0.6425, 0.8553], ["Zr", 0.0619, 0.5351, 0.7527], ["Zr", 0.5648, 0.9265, 0.6937], ["O", 0.9744, 0.1556, 0.7265], ["Zr", 0.9964, 0.8005, 0.6909], ["Zr", 0.0787, 0.0789, 0.7543], ["O", 0.5651, 0.7652, 0.906], ["O", 0.9678, 0.891, 0.8899], ["O", 0.2538, 0.0952, 0.8974], ["O", 0.1488, 0.7997, 0.6594], ["N", 0.5264, 0.0416, 0.9599], ["O", 0.7691, 0.5498, 0.7782], ["O", 0.4857, 0.5145, 0.7766], ["N", 0.1409, 0.8209, 0.9595], ["O", 0.9947, 0.5875, 0.828], ["Zr", 0.7318, 0.8338, 0.8742], ["O", 0.2578, 0.2531, 0.7245], ["O", 0.3257, 0.162, 0.6587], ["O", 0.8219, 0.6782, 0.6582], ["O", 0.4209, 0.4819, 0.9041], ["O", 0.1515, 0.4963, 0.9066], ["O", 0.8811, 0.878, 0.7679], ["O", 0.4798, 0.4756, 0.9633], ["O", 0.6092, 0.7919, 0.7164], ["Zr", 0.6405, 0.6586, 0.6862], ["N", 0.3375, 0.6927, 0.9598], ["O", 0.1019, 0.7218, 0.773], ["O", 0.0706, 0.6859, 0.7167], ["O", 0.6941, 0.1216, 0.7134], ["O", 0.8403, 0.033, 0.893], ["O", 0.5112, 0.999, 0.6572], ["O", 0.2523, 0.4554, 0.8453], ["O", 0.335, 0.1737, 0.9633], ["O", 0.7284, 0.2432, 0.8339], ["O", 0.168, 0.8387, 0.8509], ["Zr", 0.7693, 0.1556, 0.8698], ["O", 0.1603, 0.3118, 0.659], ["Zr", 0.8392, 0.1875, 0.7507], ["Zr", 0.1761, 0.1618, 0.6841], ["Zr", 0.6212, 0.6402, 0.9377], ["O", 0.0106, 0.9838, 0.6598], ["O", 0.4135, 0.0875, 0.8394], ["O", 0.9334, 0.366, 0.7848], ["O", 0.832, 0.2916, 0.907], ["Zr", 0.5509, 0.0572, 0.8071], ["Zr", 0.6404, 0.2224, 0.9323], ["O", 0.8392, 0.1872, 0.9618], ["O", 0.6838, 0.3358, 0.659], ["O", 0.7539, 0.5152, 0.8503]]}, "definitions": "The barrier for holes is the channel's valence edge less the insulator's, and that for electrons is the insulator's conduction edge less the channel's. By our own rule, the glass's valence edge passes over one filled level for every 20 anions, which in oxides usually puts it 0.2 to 0.7 eV under the highest, and with nitrogen can put it further. Its conduction edge passes over up to as many empty levels that are spread over fewer than ten atoms.", "notes_on_the_results": {"known_limit": "Against 12 measured cases on GaN and SiC, ten of this method's conduction edges were within about 0.8 eV, as often high as low. MgO's was about 3 eV too low, and that of an oxide of Al and Ti 1.5 eV too high. So a change in the barrier for electrons between insulators was no better than predicting none. "}, "run_times": ["r²SCAN and HSE06 on the channel's crystal (8 atoms): 8 s on 16 vCPUs (Intel Xeon).", "melt, quench and vibrations of the glass with PET-MAD, 6 runs (99 atoms): 1,173 to 2,043 s each on 4 vCPUs (AMD EPYC, Intel Xeon).", "r²SCAN relaxation of the glass in the DFT code, 6 runs (99 atoms): 108 to 392 s each on 16 vCPUs (AMD EPYC).", "levels of the glass in the DFT code, once with HSE06 and twice with dielectric-dependent PBE0, 6 runs (99 atoms): 217 to 528 s each on 16 vCPUs (AMD EPYC, Intel Xeon).", "melt and quench of the insulator on the channel with PET-MAD, 10 runs (275 atoms): 702 to 2,005 s each on 16 vCPUs (AMD EPYC, Intel Xeon).", "r²SCAN relaxation of the stack in the DFT code, 10 runs (371 atoms): 228 to 626 s each on 16 vCPUs (AMD EPYC, Intel Xeon)."]}